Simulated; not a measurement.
{"formula": "Nb4CN", "space_group": "C2/m", "property": "Bader charges", "method": {"name": "r²SCAN, with Bader's analysis of the density", "program": "our DFT code", "known_error": "In our tests on over 100 crystals, our DFT code's and VASP's mean charges of an element differed by 0.01 e in the median, and by about 0.3 e at most, in perchlorates, where our DFT code's match a calculation with all the electrons."}, "notes": ["Sites are numbered by element in the order of the structure's list, and are given only where an element's atoms differ by 0.05 e or more.", "A Bader charge is not an oxidation state: in a salt it's usually smaller, and in an alloy it also counts how the atoms share the space.", "Our own script averages the atoms' charges, and gives any maximum of the density on a bond between two like atoms of a non-metal or metalloid to those atoms.", "Electrons between the atoms, as in an electride, count as an atom's unless the density has a maximum there."], "structure": {"cell": {"a": 11.223, "b": 3.129, "c": 5.42, "beta": 118.88}, "sites": [["Nb", "4i", 0.1252, 0, 0.7927], ["Nb", "4i", 0.3755, 0, 0.7081], ["C", "2a", 0, 0, 0], ["N", "2d", 0, 0.5, 0.5]], "relaxed_in": "r²SCAN", "starting_structure": "a calculated one from the Alexandria database"}, "values": {"mean_charges_e": {"Nb": 0.91, "C": -1.87, "N": -1.75}, "charges_of_unlike_sites_e": {"Nb1": 0.87, "Nb2": 0.94}, "mean_basin_volumes_Å3": {"Nb": 15.5, "C": 11.1, "N": 10.2}}, "ground_state": {"method": "r²SCAN", "program": "our DFT code", "energy_above_hull_meV_per_atom": 53, "magnetic_order": "none"}, "run_times": {"this_property": ["Our DFT code, r²SCAN single point with Bader charges (6 atoms, 1,125 k-points): 25 s on 4 vCPUs (AMD EPYC)."]}}